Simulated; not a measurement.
{"formula": "BaAu4As2", "space_group": "C2/m", "property": "Mössbauer parameters", "of": {"nucleus": "197Au"}, "method": {"name": "r²SCAN+rVV10", "program": "dft", "known_error": "Those of linear gold(I) were 11 to 38% too small, and those of square-planar gold(III) up to 1.9 mm/s off, most of all where the measured one is near zero."}, "notes": ["Spin–orbit coupling is left out, which can move the gradients at and beside Au. In our tests it moved some heavy elements' by next to nothing, and Bi's in Bi₂Se₃ by over half.", "The line was fitted to shifts from −1.47 to +2.45 mm/s, so one outside that range may be further off."], "structure": {"cell": {"a": 8.921, "b": 6.656, "c": 6.311, "beta": 116.57}, "sites": [["Ba", "2a", 0, 0, 0], ["Au", "4h", 0, 0.2084, 0.5], ["Au", "4i", 0.2918, 0, 0.7329], ["As", "4i", 0.4169, 0, 0.2061]], "relaxed_in": "r²SCAN+rVV10", "starting_structure": "a calculated one from the Alexandria database"}, "values": {"sites": {"Au1": {"isomer_shift_mm_per_s": null, "quadrupole_splitting_mm_per_s": 3.42, "Vzz_1e21_V_per_m2": 29.8, "asymmetry": 0.71, "Vzz_axis": "at 80° to its shortest bond (to As)"}, "Au2": {"isomer_shift_mm_per_s": null, "quadrupole_splitting_mm_per_s": -2.93, "Vzz_1e21_V_per_m2": -27.5, "asymmetry": 0.17, "Vzz_axis": "at 14° to its shortest bond (to As)"}}}, "ground_state": {"method": "r²SCAN+rVV10", "program": "dft", "energy_above_hull_meV_per_atom": 130, "magnetic_order": "none"}, "notes_on_the_results": {"notes": ["The parameters are for atoms at rest. Velocities are for the γ ray of 77.3 keV. The splitting has the sign of eQVzz, for the ground level's tabulated quadrupole moment Q of +547 mb (Stone, IAEA, INDC(NDS)-0833, 2021). A site's number counts its element's sites in the structure's order.", "At Au1 the isomer shift comes out as +2.74 mm/s.", "At Au2 the isomer shift comes out as +2.79 mm/s.", "By Löwdin's projections in the DFT code, Au1's d orbitals hold 9.64 electrons, and dxy + dx²−y² − (dxz + dyz)/2 − dz² is −0.11, with z along the axis of Vzz; Au2's d orbitals hold 9.67 electrons, and dxy + dx²−y² − (dxz + dyz)/2 − dz² is +0.12, with z along the axis of Vzz. These counts move charge from anions to cations, so they compare only between sites with like neighbours, and to about 0.03 electron. A positive imbalance makes Vzz more positive, but uneven p orbitals, which aren't counted, often outweigh it.", "The isomer shift is against a source in Pt, from the density at the nucleus by a straight line that is fitted to the measured shifts of 12 sites. It misses those by nearly a fifth of their range, so the shift isn't given as a value."]}, "run_times": {"this_property": ["r²SCAN+rVV10 single point with electric field gradients (7 atoms, 2,457 k-points): 50 s on 16 vCPUs (Intel Xeon).", "r²SCAN+rVV10 single point with electric field gradients on a coarser k-mesh as a check (7 atoms, 1,152 k-points): 3.2 min on 4 vCPUs (Intel Xeon).", "r²SCAN+rVV10 single point (7 atoms, 540 k-points): 15 s on 16 vCPUs (AMD EPYC).", "Together these used 30 vCPU-minutes."]}}